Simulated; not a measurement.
{"title": "Selective deposition: binding and first reactions of CF₃COOH [trifluoroacetic acid] on bare W(110)", "notation": "A star marks what is bound to the surface.", "series": [{"series": "Selective deposition: CF₃COOH [trifluoroacetic acid] on each surface", "what_changes": "the surface"}, {"series": "Selective deposition: each inhibitor on bare W(110)", "what_changes": "the inhibitor"}], "method": {"slab": "The slab was cut from the bulk crystal, with 4 atomic layers. The lowest 2 are held at the bulk's places. For this record DFT relaxed all but the 32 held atoms of the slab's 64 (W₆₄), in a periodic cell of 10.95 by 10.95 Å at 109° (1.13 nm²) that is 25 Å high.", "dft": "Plane-wave PAW DFT, with a cutoff of 570 eV (around which the plane waves fade out), a 3×3 mesh of k-points centred on Γ, Gaussian smearing of 0.2 eV and a dipole correction. Each gas is one molecule in a box, at the same cutoff. Structures were converged on r²SCAN+rVV10's own forces, to 0.03 eV/Å unless a doubt says otherwise, by our optimiser, in which a learned potential only chooses the next point. Each energy is then a single point with a search for lower electronic states, magnetic ones included. The values in optB88-vdW, rev-vdW-DF2 and RPBE are such single points on r²SCAN+rVV10's structures, and not those methods' own minima or saddles. RPBE has no dispersion term, so can put a state that dispersion binds, as it does a large adsorbed molecule, far too high.", "search_for_poses": "Poses of the whole molecule were proposed by the learned potential PET-MAD-S 1.6.0 and another learned potential, from 240 starts and by brief heating. DFT relaxed 6 of the lowest. The bound state is the lowest that stayed whole, of those and of the reactions' own starts, and a lower one may exist.", "search_for_reactions": "The sorts of reaction were chosen by rule, from the molecule's groups and the face's sites. Each was searched with the potential PET-MAD (PET-MAD-S 1.6, learned from r²SCAN without spin), with D3(BJ) added, from many docked starts at a few sites of each kind and from the lowest poses, by climbing from half-made bonds and by driving them. DFT followed the likeliest paths of the likeliest sorts, going by their tops and by how firmly their products are held. A product is its own path's, and a lower one may lie at another site. A saddle has a negative curvature in DFT, and was followed down on both sides. No barrier was searched for between the gas, the bound state and a path's own start. A lower path, or another reaction altogether, may exist.", "warnings": "The optimiser's points go through the program's interface for dynamics, which can warn of a trajectory's energy whenever the search jumps to an unrelated structure. A real change of electronic state at a given structure shows against its single point, and is then listed as a doubt.", "states": "All of these are r²SCAN+rVV10's, unless a key names another method. An atom's number is its place in the cell, and a bonded neighbour is any atom within about 1.3 times the sum of the covalent radii, which at a saddle can be a mere contact. Energies count from the surface before the step, with any arriving gas far away. An imaginary wavenumber is from DFT's curvature along a direction that the optimiser's model gave, so its size is a lower limit. Where a molecule has no bound empty level, its LUMO is a state of its box. A d band's centre is taken from 10 eV below the Fermi level to 5 eV above. The dipole is the whole cell's, and is positive where its positive end is on top. Lists of vibrations hold the other atoms still, and so can give a smaller imaginary one. Positions are those of the molecule and the atoms that hold it, with the vacuum along +z."}, "known_errors": ["This method's transition states missed our check against measurements: r²SCAN+rVV10 put 18 of 19, mostly of small molecules on silicon and metals, lower against the gas than experiments do, and was off by 0.38 eV on average (76% of their mean size, or 3.7 decades in a rate at 250 °C), and rev-vdW-DF2 by 0.30 eV (59%). A second check judged r²SCAN+rVV10's mean errors by pass marks that we fixed beforehand. Its measurements are mostly of small molecules, and its desorptions mostly of weakly bound ones, near 200 K. The 55 free-energy barriers to desorption from metals were 22% off, mostly too high, which passes, but is no better than guessing one value for all (rev-vdW-DF2 was 30% off, mostly too low, and misses). Without Au and Ag r²SCAN+rVV10's error is 32%, which would miss. The 31 on bare oxides and graphite were 18% off, which passes (rev-vdW-DF2 was 29% off, and misses). The 20 prefactors of desorption were 1.5 decades off, mostly too high, which only just passes, but is no better than guessing one value for all. The 16 free-energy barriers to a first reaction on metals were 26% off, mostly too low, which misses (rev-vdW-DF2 was 26% off, mostly too low, and misses). The 14 free-energy barriers to a layer's decomposition on metals were 51% off, mostly too high, which misses, and is no better than guessing one value for all (rev-vdW-DF2 was 50% off, and misses). The worst was four times too high, in a perfect layer that left its fragments no free site, and 3 more layers gave no value. The 10 chances that a precursor reacts at a collision were 4.2 decades off, too high in 8, which misses, and is no better than guessing one value for all (rev-vdW-DF2 was 4.0 decades off, too high in 8, and misses). About half of those references are our estimates from the dose that saturates a face, whereas the calculation is for its best site. The 12 chances that H₂ or CH₄ reacts at a collision with a metal were 1.6 decades off, too high in 12, which passes (rev-vdW-DF2 was 1.0 decades off, too high in 10, and passes). The 43 full layers' densities were 27% off, which misses. On metals the outcome was right for 42 of 43 molecules that react on heating, and 18 of 27 that leave whole, which misses. Another 5 of its slowest cases hadn't ended. No rate was checked for a precursor of Mo, Ru or Hf, on a native oxide, or for any precursor on a layer.", "In r²SCAN+rVV10, 39 bound states moved by 0.02 eV on average (1% of the binding), and by 0.2 eV at most. The tops of 34 fastest reactions moved by 0.11 eV (11% of the barrier): four were lower by 0.1 to 0.5 eV, and three were higher, the worst by 0.8 and 1.2 eV. Once a slower reaction's top fell by 0.5 eV, which made it the fastest. Both searches share their potentials and their rules for sites, so they can miss the same path.", "Outside the rates, energies are electronic ones, extrapolated to no smearing, with no zero-point, thermal or entropy terms and no spin–orbit coupling. They hold for this slab and coverage, and the slab's size wasn't varied for this case.", "The face is one ideal slab, without steps, defects or impurities other than any that its description names, and it carries one such molecule in each cell.", "These are calculated steps on ideal slabs, and no forecast of whether or where a film grows, even where the methods agree. A rule that we built on such steps called 22 of 50 published cases of selective deposition rightly (44%), where always saying “no selectivity” gets 25."], "binding": {"value": {"quantity": "adsorption energy, which is negative where it binds. With its sign turned it's the barrier to desorption, if none lies in the way of adsorption", "eV": {"r²SCAN+rVV10": -2.51, "optB88-vdW": -2.2, "rev-vdW-DF2": -2.15, "RPBE": -0.88}, "agreement": "The slab's 3 methods with dispersion agree on the sign, and span 0.36 eV, or 14% of r²SCAN+rVV10's value. RPBE, without dispersion, has the same sign as r²SCAN+rVV10."}, "relaxed_poses_above_the_lowest_in_r²SCAN+rVV10_eV": "0.00, 0.00, 0.13, 0.30, 0.32, 0.47. These are the relaxations' own energies, before any search for a lower magnetic state.", "held_by": "1 bond between its C and the face's W and 3 bonds between its O and the face's W", "shortest_distances_Å": {"its C to the face's W": 2.2, "its O to the face's W": 2.13}, "its_most_stretched_bond": "C–O, by 20%", "states": {"the surface alone": {"bonded_neighbours_Å": {"W52": "10 W at 2.68 to 3.16", "W53": "10 W at 2.68 to 3.16"}, "bader_charges_e": {"W52": -0.06, "W53": -0.06}, "work_function_eV": 4.99, "d_band_centres_from_the_fermi_level_eV": {"W52": -0.2, "W53": -0.2}, "dipole_e_Å": 0.06}, "the free molecule": {"bonded_neighbours_Å": {"C66": "O67 1.19, O65 1.34, C68 1.54", "O67": "C66 1.19", "F69": "C68 1.34"}, "bader_charges_e": {"C66": 1.75, "O67": -1.18, "F69": -0.66}, "homo_lumo_gap_eV": {"r²SCAN+rVV10": 5.75}}, "the bound molecule": {"bonded_neighbours_Å": {"W52": "O67 2.13, 10 W at 2.68 to 3.33", "W53": "C66 2.20, 10 W at 2.69 to 3.33", "C66": "O67 1.43, O65 1.45, C68 1.52, W53 2.20", "O67": "C66 1.43, W52 2.13, W56 2.18", "F69": "C68 1.34"}, "bader_charges_e": {"W52": 0.23, "W53": 0.22, "C66": 0.65, "O67": -1.15, "F69": -0.68, "sum over the atoms from the gas": -1.18}, "work_function_eV": 4.91, "dipole_e_Å": 0.1}}, "vibrations": {"method": "r²SCAN+rVV10, harmonic, with imaginary wavenumbers written as negative", "moving_atoms": "C2HF3O2", "zero_point_energy_less_the_reactants_eV": -0.01, "wavenumbers_per_cm": [3614, 1261, 1248, 1180, 1124, 958, 883, 867, 725, 623, 585, 547, 518, 486, 423, 359, 339, 255, 230, 162, 136, 66, 60, 55]}, "positions_Å": "W49 3.61 5.18 12.76; W52 4.51 2.52 12.67; W53 6.42 5.25 12.66; W56 7.29 2.55 12.71; O65 4.37 4.79 14.81; C66 5.76 4.43 14.59; O67 5.83 3.05 14.25; C68 6.45 4.62 15.94; F69 6.47 5.91 16.29; F70 5.79 3.95 16.91; F71 7.70 4.17 15.93; H72 3.93 4.14 15.39"}, "reactions": [{"sort": "scission of its O–H bond", "equation": "CF₃COOH → C₂OF₃* + O* + H*, in which further bonds part too", "reacting_bonds": {"where_the_path's_search_began": "with the molecule's H brought to a W atom bonded to ten W, and its O to a W atom bonded to ten W", "bonds_to_break": ["O65–H72"], "pairs_that_the_search_drew_together": ["H72–W59", "O67–W55"]}, "outcome": "One saddle was found on the path. The product has a lower form, which a learned potential found and DFT relaxed, and the way to it wasn't calculated. The reaction energy is that form's.", "doubts": ["Some of these results are doubtful; see the notes after them."], "values": [{"quantity": "barrier, from the bound molecule to the highest saddle", "eV": {"r²SCAN+rVV10": 0.64, "optB88-vdW": 0.66, "rev-vdW-DF2": 0.61, "RPBE": 0.62}, "agreement": "The slab's 3 methods with dispersion span 0.05 eV, or 8% of r²SCAN+rVV10's value."}, {"quantity": "energy of the highest saddle, from the reactants apart", "eV": {"r²SCAN+rVV10": -1.86, "optB88-vdW": -1.53, "rev-vdW-DF2": -1.55, "RPBE": -0.25}, "agreement": "The slab's 3 methods with dispersion agree on the sign, and span 0.33 eV, or 18% of r²SCAN+rVV10's value. RPBE, without dispersion, has the same sign as r²SCAN+rVV10."}, {"quantity": "reaction energy with all the products on the surface, from the reactants apart", "eV": {"r²SCAN+rVV10": -5.44, "optB88-vdW": -4.83, "rev-vdW-DF2": -4.83, "RPBE": -3.38}, "agreement": "The slab's 3 methods with dispersion agree on the sign, and span 0.61 eV, or 11% of r²SCAN+rVV10's value. RPBE, without dispersion, has the same sign as r²SCAN+rVV10."}], "states": [{"state": "the path's start", "is": "a minimum", "energy_eV": -2.51, "lengths_Å": {"O65–H72": 0.97, "H72–W59": 2.85, "O67–W55": 2.78}, "bonded_neighbours_Å": {"W55": "C66 2.20, 10 W at 2.69 to 3.33", "W59": "O65 2.23, 10 W at 2.69 to 3.20", "O65": "H72 0.97, C66 1.45, W59 2.23", "O67": "C66 1.43, W60 2.13, W56 2.18", "H72": "O65 0.97"}, "bader_charges_e": {"W55": 0.22, "W59": 0.23, "O65": -1.16, "O67": -1.15, "H72": 0.61, "sum over the atoms from the gas": -1.18}, "work_function_eV": 4.91, "dipole_e_Å": 0.1, "other_bonds_since_the_reactants": "W55–C66, W56–O67, W59–O65 and W60–O67 formed"}, {"state": "the saddle", "is": "a saddle", "energy_eV": -1.86, "lengths_Å": {"O65–H72": 1.25, "H72–W59": 2.14, "O67–W55": 2.6}, "imaginary_wavenumber_per_cm": 1428, "bonded_neighbours_Å": {"W55": "C66 2.21, 10 W at 2.70 to 3.34", "W59": "H72 2.14, O65 2.15, 10 W at 2.67 to 3.21", "O65": "H72 1.25, C66 1.40, W59 2.15", "O67": "C66 1.47, W60 2.10, W56 2.15", "H72": "O65 1.25, W59 2.14"}, "bader_charges_e": {"W55": 0.24, "W59": 0.34, "O65": -1.09, "O67": -1.11, "H72": 0.16, "sum over the atoms from the gas": -1.49}, "work_function_eV": 5.31, "dipole_e_Å": -0.15, "other_bonds_since_the_reactants": "W55–C66, W56–O67 and W60–O67 formed"}, {"state": "the path's end", "is": "a minimum", "energy_eV": -5.3, "lengths_Å": {"O65–H72": 3.13, "H72–W59": 2.06, "O67–W55": 2.08}, "bonded_neighbours_Å": {"W55": "O67 2.08, C66 2.35, 10 W at 2.71 to 3.20", "W59": "O65 2.05, H72 2.06, C66 2.41, 10 W at 2.70 to 3.32", "O65": "C66 1.46, W59 2.05, W58 2.13", "O67": "W56 1.99, W60 2.07, W55 2.08", "H72": "W60 1.91, W64 2.03, W59 2.06"}, "bader_charges_e": {"W55": 0.6, "W59": 0.55, "O65": -1.08, "O67": -1.14, "H72": -0.46, "sum over the atoms from the gas": -3.06}, "work_function_eV": 5.32, "dipole_e_Å": -0.15, "other_bonds_since_the_reactants": "W54–C66, W55–C66, W56–O67, W58–O65, W59–O65, W59–C66, W60–O67, W60–H72 and 1 more formed, and C66–O67 parted"}, {"state": "the settled product", "bonded_neighbours_Å": {"W55": "O67 2.08, C66 2.30, 10 W at 2.72 to 3.21", "W59": "O65 2.03, C66 2.43, 10 W at 2.69 to 3.38", "O65": "C66 1.46, W59 2.03, W58 2.13", "O67": "W56 2.01, W60 2.05, W55 2.08", "H72": "W61 1.93, W64 2.02, W49 2.02"}, "bader_charges_e": {"W55": 0.62, "W59": 0.42, "O65": -1.08, "O67": -1.15, "H72": -0.49}, "work_function_eV": 5.29, "dipole_e_Å": -0.13}], "vibrations_at_its_top": {"method": "r²SCAN+rVV10, harmonic, with imaginary wavenumbers written as negative", "moving_atoms": "C2HF3O2", "zero_point_energy_less_the_reactants_eV": -0.21, "wavenumbers_per_cm": [1253, 1159, 1148, 1085, 1060, 996, 905, 779, 734, 641, 582, 541, 493, 461, 376, 319, 296, 231, 161, 117, 68, 52, 51, -1430]}, "positions_Å": {"the saddle": "W55 4.55 10.26 12.69; W56 3.65 12.92 12.69; W59 7.35 10.27 12.74; W60 6.45 13.00 12.66; O65 6.81 10.85 14.74; C66 5.42 10.97 14.59; O67 5.11 12.33 14.15; C68 4.78 10.77 15.96; F69 4.97 9.51 16.37; F70 5.31 11.59 16.88; F71 3.46 11.00 15.92; H72 7.40 11.83 14.21", "the settled product": "W49 3.67 5.15 12.64; W54 5.39 7.67 12.68; W55 4.64 10.32 12.74; W56 3.61 12.93 12.66; W58 8.24 7.72 12.69; W59 7.42 10.37 12.73; W60 6.40 12.91 12.71; W61 8.18 15.49 12.64; W64 9.11 12.89 12.65; O65 7.41 8.97 14.20; C66 5.95 9.09 14.18; O67 4.94 12.04 13.87; C68 5.53 9.35 15.60; F69 5.73 8.28 16.39; F70 6.20 10.37 16.15; F71 4.21 9.65 15.66; H72 9.50 14.56 13.70"}, "notes_on_the_results": {"doubts": ["By the path's end, W54–C66, W55–C66, W56–O67, W59–C66 and W60–O67 formed, and C66–O67 parted too. The energies include that."]}}], "rates": {"about": "Rates are by transition-state theory, from each named method's energies on r²SCAN+rVV10's structures, with a value for each temperature. The spread is the range of the methods' logarithms. rev-vdW-DF2 and optB88-vdW are close kin, so their agreement shows little. Gases are ideal, with their translation, rigid rotation, symmetry number and spin. Calculated vibrations are r²SCAN+rVV10's harmonic ones, of the whole molecule and of the surface's light atoms that it engages. A small imaginary one counts as real, and any under 50 cm⁻¹ is raised to that. Every site is taken to cover 0.2 nm², to match the calculated one, to ignore its neighbours and to trap each molecule that strikes it while it's empty. Desorption follows from that by detailed balance. “At once” marks a constant over kT/h, about 10¹³ s⁻¹, where this theory fails and no spread is given. A reaction's rate is how fast an unreacted site is converted for good, if that were its only reaction. A product can fall back until its by-product leaves, or until a further step uses it up, which is assumed to take a second. Only the time that a site spends unreacted is counted, so a rate can exceed that step's. An H atom that splits off an arriving molecule on a metal is assumed not to return. The rate includes the wait for a molecule, so it can't exceed the collisions, and methods that all reach that limit may still differ on the barrier. Tunnelling, other conformers and a weakly bound molecule's free gliding are left out, so the spread isn't the whole error. These are single steps on an ideal face, and not rates of growth.", "celsius": [150, 250, 350, 450], "gas_pressure_Pa": 10, "log10_collisions_with_a_site_per_second": [4.4, 4.3, 4.3, 4.3], "the_whole_molecule": {"vibrations": "calculated", "entropy_of_adsorption_J_per_mol_K_at_250_C_and_1_bar": -203, "desorption": {"log10_prefactor_per_second_at_250_C": 18.7, "arrhenius_activation_energy_eV_at_250_C": {"r²SCAN+rVV10": 2.46, "rev-vdW-DF2": 2.11, "optB88-vdW": 2.15}, "log10_rate_constant_per_second": {"r²SCAN+rVV10": [-10.6, -5.0, -1.2, 1.5], "rev-vdW-DF2": [-6.4, -1.6, 1.7, 4.0], "optB88-vdW": [-6.9, -2.0, 1.3, 3.7], "spread": [4.2, 3.4, 2.9, 2.5]}}, "log10_share_of_sites_taken_if_it_did_not_react": {"r²SCAN+rVV10": [0.0, 0.0, 0.0, 0.0], "rev-vdW-DF2": [0.0, 0.0, 0.0, -0.2], "optB88-vdW": [0.0, 0.0, 0.0, -0.1], "spread": [0.0, 0.0, 0.0, 0.2]}}, "reactions": [{"equation": "CF₃COOH → C₂OF₃* + O* + H*, in which further bonds part too", "vibrations": "calculated", "over_its_transition_state_from_the_bound_molecule": {"log10_prefactor_per_second_at_250_C": 13.3, "arrhenius_activation_energy_eV_at_250_C": {"r²SCAN+rVV10": 0.48, "rev-vdW-DF2": 0.44, "optB88-vdW": 0.5}, "log10_rate_constant_per_second": {"r²SCAN+rVV10": [7.7, 8.7, 9.5, 10.0], "rev-vdW-DF2": [8.1, 9.1, 9.8, 10.3], "optB88-vdW": [7.4, 8.5, 9.3, 9.9], "spread": [0.7, 0.6, 0.5, 0.4]}}, "log10_reverse_rate_constant_per_second": {"r²SCAN+rVV10": [-29.1, -21.0, -15.5, -11.5], "rev-vdW-DF2": [-25.7, -18.2, -13.2, -9.5], "optB88-vdW": [-25.8, -18.3, -13.2, -9.5], "spread": [3.4, 2.8, 2.3, 2.0]}, "log10_chance_that_a_colliding_molecule_reacts_before_it_leaves": {"r²SCAN+rVV10": [0.0, 0.0, 0.0, 0.0], "rev-vdW-DF2": [0.0, 0.0, 0.0, 0.0], "optB88-vdW": [0.0, 0.0, 0.0, 0.0], "spread": [0.0, 0.0, 0.0, 0.0]}, "log10_rate_per_site_per_second": {"r²SCAN+rVV10": [4.4, 4.3, 4.3, 4.3], "rev-vdW-DF2": [4.4, 4.3, 4.3, 4.3], "optB88-vdW": [4.4, 4.3, 4.3, 4.3], "spread": [0.0, 0.0, 0.0, 0.0]}}]}, "run_times": ["placing of the adsorbate's starts, by geometry alone: 3 s on 4 vCPUs (AMD EPYC).", "relaxations with a learned potential, and not DFT, 2 runs (72 atoms): 1 to 24 s each on one shared H100.", "anneals by molecular dynamics, and relaxations with a learned potential, and not DFT, 2 runs (72 atoms): 29 to 62 s each on one shared H100.", "search for poses with the learned potential PET-MAD-S 1.6.0 and D3 (72 atoms): 970 s on 16 vCPUs (AMD EPYC).", "r²SCAN+rVV10 relaxation, with the learned potential PET-MAD choosing the steps, 8 runs (64 to 72 atoms): 106 to 655 s each on 16 vCPUs (AMD EPYC, Intel Xeon).", "r²SCAN+rVV10 single point, with a search for lower electronic states, 6 runs (64 to 72 atoms): 659 to 1,611 s each on 16 vCPUs (AMD EPYC, Intel Xeon).", "r²SCAN+rVV10 relaxation of a molecule in the DFT code, with the learned potential PET-MAD choosing the steps (8 atoms): 21 s on 8 vCPUs (AMD EPYC).", "r²SCAN+rVV10 single point of a molecule in the DFT code, with a search for lower electronic states (8 atoms): 18 s on 8 vCPUs (AMD EPYC).", "search for the step's paths with the learned potential PET-MAD and D3(BJ) (72 atoms): 2,135 s on 16 vCPUs (AMD EPYC).", "r²SCAN+rVV10 search for saddles and their ends in the DFT code, with the learned potential PET-MAD choosing the steps (72 atoms): 6,106 s on 16 vCPUs (AMD EPYC).", "rev-vdW-DF2 single point, with a search for lower electronic states, 3 runs (64 to 72 atoms): 391 to 504 s each on 16 vCPUs (AMD EPYC, Intel Xeon).", "optB88-vdW single point, with a search for lower electronic states, 3 runs (64 to 72 atoms): 315 to 603 s each on 16 vCPUs (AMD EPYC).", "RPBE single point, with a search for lower electronic states, 3 runs (64 to 72 atoms): 273 to 365 s each on 16 vCPUs (AMD EPYC).", "rev-vdW-DF2 single point of a molecule in the DFT code, with a search for lower electronic states (8 atoms): 17 s on 8 vCPUs (AMD EPYC).", "optB88-vdW single point of a molecule in the DFT code, with a search for lower electronic states (8 atoms): 18 s on 8 vCPUs (AMD EPYC).", "RPBE single point of a molecule in the DFT code, with a search for lower electronic states (8 atoms): 10 s on 8 vCPUs (AMD EPYC).", "rev-vdW-DF2 single points on 3 structures in the DFT code, with a search for lower electronic states (72 atoms): 1,054 s on 16 vCPUs (AMD EPYC).", "optB88-vdW single points on 3 structures in the DFT code, with a search for lower electronic states (72 atoms): 1,161 s on 16 vCPUs (AMD EPYC).", "RPBE single points on 3 structures in the DFT code, with a search for lower electronic states (72 atoms): 1,595 s on 16 vCPUs (AMD EPYC).", "r²SCAN+rVV10 force constants by finite differences in the DFT code, 3 runs (72 atoms): 2,010 to 2,204 s each on 16 vCPUs (AMD EPYC).", "r²SCAN+rVV10 force constants by finite differences in the DFT code (8 atoms): 187 s on 8 vCPUs (AMD EPYC)."]}